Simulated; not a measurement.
{"formula": "K2Ag4S3", "space_group": "C2/m", "property": "spin–orbit splittings at the band edges", "method": {"name": "r²SCAN with spin–orbit coupling", "program": "dft", "known_error": "In our tests on 11 semiconductors with no atom heavier than tellurium, r²SCAN's split-off energies were typically 5% under the measured ones (in Carrier and Wei, arXiv:cond-mat/0403409), while its gaps are usually too narrow, and its spin splittings have had only one test against measurement (Sakano et al., arXiv:1205.3005)."}, "notes": ["The bands, and so the gap, were made self-consistent with spin–orbit coupling, with no atom moved.", "The crystal has an inversion, which with time reversal keeps every level twofold, so no band's spins are split.", "The remaining notes are on the crystal's structure and ground state.", "r²SCAN puts Cu's and Ag's filled d levels too high, so such a compound's gap is typically 0.6 to 1.1 eV too narrow, and can close."], "structure": {"cell": {"a": 17.573, "b": 4.265, "c": 11.586, "beta": 108.25}, "sites": [["K", "4i", 0.1679, 0, 0.3404], ["K", "4i", 0.3134, 0, 0.1587], ["Ag", "4i", 0.092, 0, 0.0111], ["Ag", "4i", 0.0888, 0, 0.5848], ["Ag", "4i", 0.4777, 0, 0.8677], ["Ag", "4i", 0.4868, 0, 0.6223], ["S", "4i", 0.0332, 0, 0.7753], ["S", "4i", 0.3378, 0, 0.886], ["S", "4i", 0.354, 0, 0.4595]], "relaxed_in": "r²SCAN", "starting_structure": "a measured one from the Crystallography Open Database"}, "values": {"r²SCAN_gap_without_the_coupling_eV": 0.38, "r²SCAN_gap_with_the_coupling_eV": 0.37, "valence_top_at": "Γ", "conduction_bottom_at": "Γ", "valence_spin_splitting_meV": 0, "valence_spin_splitting_coefficient_α_eV_Å": 0, "conduction_spin_splitting_meV": 0, "conduction_spin_splitting_coefficient_α_eV_Å": 0}, "ground_state": {"method": "r²SCAN", "program": "dft", "energy_above_hull_meV_per_atom": 0, "magnetic_order": "none"}, "notes_on_the_results": {"notes": ["Without the coupling, neither edge is a threefold level that lies clear of the other bands, so no split-off energy is given."]}, "run_times": {"this_property": ["r²SCAN+SOC single point with band energies (18 atoms, 60 k-points, with a search for the band edges over many further k-points): 34 s on 16 vCPUs (AMD EPYC)."]}}